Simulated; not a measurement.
{"step": "Ti(CH3)Cl3* + H* → Ti(CH3)Cl2* + HCl*", "covered_by": "H*, 24 in the cell, or 17.6 a nm²", "face": "C54-TiSi₂(111)", "about": "Part of a network of reactions for the thermal atomic layer deposition of TiSi2 on itself. The slab was cut from the crystal at rev-vdW-DF2's lattice (a = 4.805, b = 8.267, c = 8.541 Å), and is 6.9 Å thick, with its lowest 42% of atoms held and Si outermost. In rev-vdW-DF2 it had the lowest surface energy of 26 endings of 9 low-index faces that aren't polar, each in its smallest cell, at chemical potentials midway between those of the film's equilibria with its two neighbouring solids. In rev-vdW-DF2's tests of this slab with Cl, CO and an adatom, a finer k-mesh than the energies' moved an energy of adsorption by up to 0.01 eV (1.1%), a wider cell (where the site was the same) by 0.006 eV (0.5%), and more held layers by 0.04 eV (3.5%), where the percentages are of those energies' mean size. The film is taken to be this form of the crystal, though it may grow in another, or be amorphous.", "method": "Plane-wave PAW DFT in our DFT code. rev-vdW-DF2 made the structures and vibrations, from starts that learned potentials proposed, and r²SCAN+rVV10, optB88-vdW and RPBE are single points on those structures. optB88-vdW is close kin to rev-vdW-DF2, so their agreement shows little. RPBE has no dispersion, so it binds large fragments too weakly, to the slab and to each other. A star marks what is adsorbed. Energies are electronic, with no zero-point energy unless they say so. PET-MAD ran with D3 dispersion. The slab is Ti24Si48, with its lowest 30 atoms held, in a cell of 1.36 nm² by 25 Å, with a dipole correction. Its k-mesh is 2×2 shifted for structures and 3×3 for energies, which are extrapolated from a Gaussian smearing of 0.2 eV. Each energy had a search for lower electronic states. rev-vdW-DF2's also tested for a magnet, and the other methods have spin only where it found one. In a bond or a structure the slab's atoms are marked (s) and the layer's (l), and z is from the slab's highest atom under the layer alone. Atoms count as bonded within 1.22 times the sum of their covalent radii plus 0.1 Å, and hollows of different stacking aren't told apart. Wavenumbers are with the slab held still, so by the reduced mass the stretch of a bond to one of its atoms is too low, by up to about half where that atom is much the lighter. The layer is held still too, so the stretch of a heavy atom's bond to one of its light atoms can be several times too low. The layer's copies are spectators, and whatever the equation names is added to them. Every structure has that same count, which stay whole on the slab but are arranged anew, and its energy is taken against the layer alone, as its own search arranged it, which needn't be the lowest way. What is added can squeeze the spectators into the rest of a small cell, which can cost more than on a wide face at this coverage. Only a metal atom that is added, bare or in a complex, may bond to spectators, and not if one of its ligands is their like. Any other bond to one counts as another species, and so as another step. Whether such a layer would form, or last at a process's temperature, isn't tested here. Each reactant and product is at its lowest found, in a cell of its own with the whole layer. But Ti(CH3)Cl3* was sought by landing the free molecule, so a lower form may lie behind a barrier. A path may pass through such a form, and the values still count from the given one.", "the_layer_alone_in_rev-vdW-DF2": {"copies_by_their_bonds": {"H to 1 Si and 1 Ti": 13, "H to 1 Si": 8, "H to 2 Ti": 2, "H to 1 Si and 2 Ti": 1}, "it_rebuilds_the_face": "It moves atoms of the slab by up to about 1.5 Å."}, "search": "The learned potential PET-MAD began 18 scans and 40 guesses with the bonds half made, tried tops in 112 further arrangements of the spectators, and refined the lowest. Another search began from a low pose of Ti(CH3)Cl3* that DFT had relaxed. DFT tried only the lowest few paths, and a lower one may exist. Moves between sites, of the spectators too, are taken to be faster than the step.", "known_errors": ["Against 15 barriers of small molecules on Ru, Rh, Ir and NiAl, derived from measurements (three are those of functionals that match molecular beams, one of them RPBE), the mean absolute error was 0.41 eV (46% of the mean size) in rev-vdW-DF2, 0.50 (55%) in r²SCAN+rVV10, 0.35 (39%) in optB88-vdW and 0.16 (18%) in RPBE. On average rev-vdW-DF2 put the 7 from the gas 0.56 eV (77%) too low, the 5 splittings on the surface 0.29 eV (31%) too low and the 3 recombinations 0.28 eV (22%) too high. In rev-vdW-DF2, 29 differences between them of over 0.2 eV (0.87 on average) were 58% off, and 86% had the right sign. So rev-vdW-DF2 missed our pass mark (0.2 eV and 25%, with differences under 50% off and 85% right in sign). RPBE met it. Trends between faces are barely tested. No measured case had a halogen, a precursor or a large ligand, or was on Mo or a silicide.", "In all 26 whole reactions that were checked against tabulated enthalpies (of metal halides, carbonyls and RuO₄), all four methods put the way from the gaseous precursor to the film too far uphill, by a mean 1.6 to 1.9 eV a molecule (47% to 57% of the mean size). Their spread doesn't show this error, and how it's shared among the steps is unknown.", "That check is of clean faces. Among spectators only two values were checked, water's binding among O on Ru and CO's barrier to burning among O on Rh (with 0.44 of a layer, against the measured 0.5), and the mean absolute error was 0.18 eV (20% of the mean size) in rev-vdW-DF2, 0.33 (37%) in r²SCAN+rVV10, 0.18 (21%) in optB88-vdW and 0.27 (30%) in RPBE. These are too few for a pass.", "A lower arrangement may exist. A fragment that is no step's reactant has seldom had such a start.", "Of 161 random states and tops on covered faces, a search twice as long from another seed found one lower by over 0.1 eV for 29 (18%), by 1.12 eV at most, and only a higher one for 25. It found one for 1 of the 2 that had none.", "In 14 random cases with no spin in the narrower cells, VASP's r²SCAN+rVV10 gave the saddles' heights over their two ends within 0.008 eV of this program's on average (1.0% of their mean size), and 0.04 eV at worst."], "outcome": "The top is a saddle that was converged on DFT's forces, with a negative curvature along its mode. DFT relaxations from its two sides gave the structures before and after it. Those could stop at 0.05 eV/Å, so either may be a shelf and no true minimum.", "top_above_the_reactants_eV": {"covered": {"rev-vdW-DF2": 3.11, "r²SCAN+rVV10": 3.28, "optB88-vdW": 3.14, "RPBE": 2.6, "range": "0.68 eV, 22% of their mean size (0.17 eV without RPBE)"}, "clean": {"rev-vdW-DF2": 1.54, "r²SCAN+rVV10": 1.61, "optB88-vdW": 1.58, "RPBE": 1.39}}, "rise_of_the_top_from_the_clean_face_eV": {"rev-vdW-DF2": 1.96, "r²SCAN+rVV10": 1.96, "optB88-vdW": 2.12, "RPBE": 2.45, "range": "0.49 eV, 23% of their mean size (0.16 eV without RPBE)", "signs": "agree"}, "rates": {"about": "By transition-state theory, at kT/h over the highest in free energy of the top and the two sides, with no tunnelling, diffusion or count of equivalent paths. Where two fragments meet, a constant is per site, and is to be multiplied by both coverages. The adsorbate's atoms vibrate harmonically on a rigid slab, with imaginary modes and those under 50 cm⁻¹ raised to that, which understates the entropy of what is loosely bound. They leave out the layer's own vibrations and the entropy of its arrangements. The products apart have no energy here, so no rise to them is counted.", "°C": [200, 300, 400], "forward": {"rev-vdW-DF2_zero_point_change_to_the_top_eV": -0.14, "rev-vdW-DF2_prefactor_over_the_top_at_300_°C_per_s": "8.2e+13", "log10_rate_constant_per_s": {"rev-vdW-DF2": [-17.8, -12.2, -8.2], "r²SCAN+rVV10": [-19.7, -13.7, -9.5], "optB88-vdW": [-18.2, -12.5, -8.5], "RPBE": [-12.4, -7.7, -4.4], "range": [7.3, 6.0, 5.1], "range_without_RPBE": [1.9, 1.5, 1.3]}}}, "in_rev-vdW-DF2": {"apart": {"Ti(CH3)Cl3*": "Ti to 2 Si and 3 Ti; C to 1 Si; Cl to 1 Ti (×2); Ti to a spectator's H", "H*": "H to 1 Si and 1 Ti"}, "along_the_path": {"before": {"eV_against_the_top_on_the_structures_mesh": -1.62, "parting_Ti1–Cl7_Å": 2.38, "forming_Cl7–H9_Å": 2.72, "bonded": "Ti to 2 Si and 1 Ti; C to 1 Si; Cl to 1 Si; Cl to 1 Ti; H to 1 Si; Ti to a spectator's H"}, "top": {"eV_against_the_top_on_the_structures_mesh": 0.0, "parting_Ti1–Cl7_Å": 4.21, "forming_Cl7–H9_Å": 1.61, "bonded": "Ti to 2 Si and 2 Ti; C to 1 Si; Cl to 1 Si; H to 1 Si; Ti to a spectator's H"}, "after": {"eV_against_the_top_on_the_structures_mesh": -0.01, "parting_Ti1–Cl7_Å": 4.46, "forming_Cl7–H9_Å": 1.43, "bonded": "Ti to 2 Si and 2 Ti; C to 1 Si; Cl to 1 Si; Ti to a spectator's H"}}, "at_the_top": {"bonds_to_the_slab_Å": {"Ti1–Si(s)": [2.48, 2.54], "Ti1–Ti(s)": [3.06, 3.28], "C2–Si(s)": [2.0], "Cl6–Si(s)": [2.24], "H9–Si(s)": [1.72]}, "own_bonds_Å": {"Ti1–C2": 2.41, "C2–H3": 1.1, "C2–H4": 1.11, "C2–H5": 1.1, "Ti1–Cl6": 2.54, "Ti1–Cl8": 2.28, "Cl7–H9": 1.61}, "bader_charge_e": -0.83, "bader_charges_e": {"Ti1": 1.51, "C2": -0.73, "H3": 0.05, "H4": 0.04, "H5": 0.08, "Cl6": -0.67, "Cl7": -0.5, "Cl8": -0.58, "H9": -0.03}, "work_function_eV": {"the_layer_alone": 4.68, "with_it": 5.37}, "wavenumbers_cm-1": "95i 44 69 90 96 103 134 161 169 195 211 221 263 305 318 381 442 628 686 702 804 1230 1332 1370 2870 2965 3031", "to_the_nearest_spectators_Å": ["Ti1–H(l) 1.97", "H9–H(l) 2.41", "H3–H(l) 2.47"], "structure_Å": "Ti1 0.00 0.00 0.79; C2 -2.14 -0.51 1.76; H3 -2.04 -1.58 2.02; H4 -1.55 0.11 2.47; H5 -3.17 -0.19 2.00; Cl6 1.20 1.95 1.88; Cl7 -2.70 2.76 2.48; Cl8 0.87 -1.32 2.43; H9 -3.79 2.91 1.30; Ti(s) -0.81 -1.14 -2.18; Ti(s) -0.97 1.84 -1.44; Si(s) 1.17 0.50 -1.33; Si(s) -2.35 -0.06 -0.17; Si(s) 0.79 2.99 -0.07; Si(s) -4.81 3.32 -0.02; H(l) -0.02 -1.49 -0.49; H(l) -3.07 4.81 0.01; H(l) -2.60 -2.83 -0.03"}}, "doubts": ["Some of these results are doubtful; see the notes after them."], "notes_on_the_results": {"doubts": ["Ti(CH3)Cl3*, with the layer, moves an atom of the slab by about 2.05 Å, so it doesn't simply lie on the face as that was cut.", "On PET-MAD 21 of 112 starts of Ti(CH3)Cl3* broke up, so it may split where it reaches the slab, as most of those starts put it in a ready hole in the layer. Its state is only the lowest that stayed whole.", "In rev-vdW-DF2 1 of 5 starts of Ti(CH3)Cl3* on the clean face didn't stay as they were. The lowest of those became TiCl3* + CH3*, 0.35 eV below the given state, which may be short-lived.", "H*, with the layer, moves an atom of the slab by about 1.49 Å, so it doesn't simply lie on the face as that was cut.", "The top, with the layer, moves an atom of the slab by about 1.38 Å, so it doesn't simply lie on the face as that was cut."]}, "run_times": ["a search for a fragment's layers with the learned potential PET-MAD (104 atoms): 2,263 s on 16 vCPUs (AMD EPYC).", "anneals by molecular dynamics, and relaxations with a learned potential, and not DFT (96 atoms): 98 s on one shared H100.", "relaxations with a learned potential, and not DFT (96 atoms): 1 s on one shared H100.", "rev-vdW-DF2 relaxation of a slab in our DFT code, 5 runs (96 atoms): 48 to 139 s each on 16 vCPUs (AMD EPYC, Intel Xeon).", "rev-vdW-DF2 single point on a slab in our DFT code, with a search for lower electronic states, 4 runs (96 to 105 atoms): 20 to 311 s each on 16 vCPUs (AMD EPYC, Intel Xeon).", "a search for a fragment's poses with the learned potential PET-MAD (80 atoms): 758 s on 16 vCPUs (AMD EPYC).", "a search for a step's saddles with the learned potential PET-MAD, 3 runs (81 to 105 atoms): 2,928 to 4,101 s each on 16 vCPUs (AMD EPYC, Intel Xeon).", "a search for a fragment's poses among spectators with the learned potential PET-MAD (104 atoms): 2,339 s on 16 vCPUs (Intel Xeon).", "rev-vdW-DF2 search for a saddle and its ends in our DFT code, with the learned potential PET-MAD choosing the steps, 2 runs (105 atoms): 8,481 to 12,169 s each on 16 vCPUs (AMD EPYC, Intel Xeon).", "r²SCAN+rVV10 single point on a slab in our DFT code, with a search for lower electronic states, 2 runs (96 to 105 atoms): 130 to 171 s each on 16 vCPUs (AMD EPYC, Intel Xeon).", "optB88-vdW single point on a slab in our DFT code, with a search for lower electronic states, 2 runs (96 to 105 atoms): 31 to 64 s each on 16 vCPUs (Intel Xeon).", "RPBE single point on a slab in our DFT code, with a search for lower electronic states, 2 runs (96 to 105 atoms): 33 to 43 s each on 16 vCPUs (AMD EPYC, Intel Xeon).", "rev-vdW-DF2 relaxation of a held top in our DFT code, with the learned potential PET-MAD choosing the steps (105 atoms): 283 s on 16 vCPUs (Intel Xeon).", "rev-vdW-DF2 force constants of an adsorbate by finite differences in our DFT code, 2 runs (105 atoms): 390 to 840 s each on 16 vCPUs (AMD EPYC, Intel Xeon)."]}